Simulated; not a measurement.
{"formula": "Cd2(SeO3)F2", "space_group": "Pnma", "property": "band gap", "method": {"name": "HSE06, without phonons or spin–orbit coupling, but for the values that name the coupling", "program": "dft", "known_error": "In our tests on crystals other than halides to which it gave 4 to 6 eV, HSE06 missed 14 measured band gaps by 0.4 eV on average, nearly always too narrow, and 28 edges of absorption by as much, either way."}, "structure": {"cell": {"a": 7.857, "b": 10.605, "c": 5.765}, "sites": [["Cd", "8d", 0.0958, 0.0687, 0.2492], ["Se", "4c", 0.3243, 0.25, 0.8563], ["O", "4c", 0.1798, 0.25, 0.0823], ["O", "8d", 0.0499, 0.6256, 0.4288], ["F", "8d", 0.1564, 0.5522, 0.9361]], "relaxed_in": "r²SCAN", "starting_structure": "a measured one from the Crystallography Open Database"}, "values": {"band_gap_eV": 5.03, "gap_type": "direct", "valence_top_at": "Γ", "conduction_bottom_at": "Γ", "least_direct_gap_eV": 5.03, "band_gap_with_spin_orbit_eV": 5.03}, "ground_state": {"method": "r²SCAN", "program": "dft", "energy_above_hull_meV_per_atom": 0, "band_gap_eV": 4.02, "magnetic_order": "none"}, "notes_on_the_results": {"notes": ["Spin–orbit coupling doesn't change the gap in r²SCAN on this structure, and so is taken not to change HSE06's."]}, "run_times": {"this_property": ["HSE06 single point with band energies (32 atoms, 18 k-points, bands at 6 k-points): 38 s on 16 vCPUs (AMD EPYC).", "r²SCAN+SOC single point with band energies (32 atoms, 24 k-points, with a search for the band edges over many further k-points): 30 s on 16 vCPUs (AMD EPYC).", "Together these used 18 vCPU-minutes.", "Of these, the runs added for a study of the band edges with spin–orbit coupling (methods run: r²SCAN+SOC) used 8.0 vCPU-minutes.", "A calculation may also rest on runs that weren't added for it."]}}